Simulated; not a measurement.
{"formula": "Ba2V3F10", "space_group": "C2/m", "property": "electric field gradients and quadrupole couplings", "method": {"name": "r²SCAN+U (U = 1 eV on V)", "program": "dft", "known_error": "In our tests on 74 crystals, none a known magnet or with a U, 83 quadrupole couplings lay typically 10% from the measured ones, but small ones can be far off, and in four salts with nearly degenerate d orbitals Fe's Mössbauer splittings were mostly 1.6 to 3 times too large."}, "notes": ["The gradients are for atoms at rest. Vzz is the tensor's principal value of largest size. A coupling is the size of eQVzz/h, for the isotope's tabulated quadrupole moment Q (Stone, IAEA, INDC(NDS)-0833, 2021). A site's number counts its element's sites in the structure's order.", "The remaining notes are on the crystal's structure and ground state.", "In our tests on five chlorides and bromides, the gap in r²SCAN with a U was up to 1.5 eV too narrow. We have tested no fluoride, whose gap may be several eV too narrow.", "r²SCAN+U can choose the wrong magnetic order, or give one to a crystal that really has none."], "caution": "Some of these results are doubtful; see the notes after them.", "values": {"sites": {"Ba1": {"Vzz_1e21_V_per_m2": -9.17, "asymmetry": 0.22, "isotope": "137Ba", "quadrupole_coupling_size_MHz": 52.4, "highest_NQR_line_MHz": 26.4}, "Ba2": {"Vzz_1e21_V_per_m2": -2.35, "asymmetry": 0.13, "isotope": "137Ba", "quadrupole_coupling_size_MHz": 13.4, "highest_NQR_line_MHz": 6.74}, "V1": {"Vzz_1e21_V_per_m2": 0.44, "asymmetry": 0.47, "Vzz_axis": "at 49° to its shortest bond (to F)", "isotope": "51V", "quadrupole_coupling_size_MHz": 0.554, "highest_NQR_line_MHz": 0.116}, "V2": {"Vzz_1e21_V_per_m2": -1.72, "asymmetry": 0.82, "Vzz_axis": "towards a neighbouring F", "isotope": "51V", "quadrupole_coupling_size_MHz": 2.17, "highest_NQR_line_MHz": 0.431}, "V3": {"Vzz_1e21_V_per_m2": -0.38, "asymmetry": 0.86, "Vzz_axis": "at 50° to its shortest bond (to F)", "isotope": "51V", "quadrupole_coupling_size_MHz": 0.474, "highest_NQR_line_MHz": 0.094}, "F1": {"Vzz_1e21_V_per_m2": 5.93, "asymmetry": 0.03}, "F2": {"Vzz_1e21_V_per_m2": -3.95, "asymmetry": 0.04}, "F3": {"Vzz_1e21_V_per_m2": -3.86, "asymmetry": 0.18}, "F4": {"Vzz_1e21_V_per_m2": 3.76, "asymmetry": 0.33}, "F5": {"Vzz_1e21_V_per_m2": 6.14, "asymmetry": 0.26}, "F6": {"Vzz_1e21_V_per_m2": -6.12, "asymmetry": 0.54}, "F7": {"Vzz_1e21_V_per_m2": 3.94, "asymmetry": 0.66}, "F8": {"Vzz_1e21_V_per_m2": 3.76, "asymmetry": 0.3}}}, "structure": {"cell": {"a": 18.862, "b": 6.108, "c": 7.894, "beta": 111.04}, "sites": [["Ba", "4i", 0.1144, 0, 0.7184], ["Ba", "4i", 0.2191, 0, 0.3205], ["V", "4g", 0, 0.2432, 0], ["V", "4i", 0.3209, 0, 0.9775], ["V", "4i", 0.4262, 0, 0.5362], ["F", "4e", 0.25, 0.25, 0], ["F", "4h", 0, 0.2599, 0.5], ["F", "4i", 0.0141, 0, 0.1913], ["F", "4i", 0.2604, 0, 0.7059], ["F", "4i", 0.3674, 0, 0.2574], ["F", "4i", 0.483, 0, 0.8145], ["F", "8j", 0.1144, 0.232, 0.035], ["F", "8j", 0.1511, 0.2586, 0.4766]], "relaxed_in": "r²SCAN+U (U = 1 eV on V)", "starting_structure": "a calculated one from the Alexandria database"}, "ground_state": {"method": "r²SCAN+U", "program": "dft", "energy_above_hull_meV_per_atom": 0, "magnetic_order": "antiferromagnetic"}, "notes_on_the_results": {"notes": ["By Löwdin's projections, V1's d orbitals hold 3.51 electrons, and dxy + dx²−y² − (dxz + dyz)/2 − dz² is −0.02, with z along the axis of Vzz; V2's d orbitals hold 3.51 electrons, and dxy + dx²−y² − (dxz + dyz)/2 − dz² is −0.03, with z along the axis of Vzz; V3's d orbitals hold 3.50 electrons, and dxy + dx²−y² − (dxz + dyz)/2 − dz² is +0.03, with z along the axis of Vzz. These counts move charge from anions to cations, so they compare only between sites with like neighbours, and to about 0.03 electron. A positive imbalance makes Vzz more positive, but uneven p orbitals, which aren't counted, often outweigh it.", "The gradients are those of the magnetic state, whose order, uneven filling of the orbitals or slight distortion can give a site a gradient or an asymmetry that the structure's symmetry forbids. Where it makes a site's atoms differ, the largest is given. Vzz runs from +3.82 to +3.94 at F7. An NQR line leaves out the hyperfine field of that order, which would split it.", "Where the asymmetry is near 1, Vzz's sign and axis say little."]}, "run_times": {"this_property": ["r²SCAN+U single point with electric field gradients (30 atoms, 96 k-points, spin-polarised): 1.9 min on 16 vCPUs (AMD EPYC).", "r²SCAN+U single point (30 atoms, 96 k-points, spin-polarised): 2.4 min on 16 vCPUs (AMD EPYC).", "Together these used 69 vCPU-minutes."]}}